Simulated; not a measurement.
{"formula": "Tl2SrBe2F8", "space_group": "C2", "property": "electric field gradients and quadrupole couplings", "method": {"name": "r²SCAN+rVV10", "program": "dft", "known_error": "In our tests on 74 crystals, 83 quadrupole couplings of various elements lay typically 10% from the measured ones, and within 25% four times in five, though small ones can be far off."}, "notes": ["The gradients are for atoms at rest. Vzz is the tensor's principal value of largest size. A coupling is the size of eQVzz/h, for the isotope's tabulated quadrupole moment Q (Stone, IAEA, INDC(NDS)-0833, 2021). A site's number counts its element's sites in the structure's order.", "Spin–orbit coupling is left out, which can move the gradients at and beside Tl. In our tests it moved some heavy elements' by next to nothing, and Bi's in Bi₂Se₃ by over half.", "We haven't compared a gradient at Tl with measurement, so the known error doesn't cover it.", "The remaining notes are on the crystal's structure and ground state.", "Without spin–orbit coupling, the gap in r²SCAN+rVV10 of a halide of Tl or Pb is typically about 10% too narrow.", "With spin–orbit coupling a gap in r²SCAN+rVV10 is usually too narrow, so it needn't be nearer the real one than the gap without."], "caution": "Some of these results are doubtful; see the notes after them.", "values": {"sites": {"Tl": {"Vzz_1e21_V_per_m2": -4.33, "asymmetry": 0.9}, "Sr": {"Vzz_1e21_V_per_m2": -6.99, "asymmetry": 0.5, "isotope": "87Sr", "quadrupole_coupling_size_MHz": 51.5, "highest_NQR_line_MHz": 8.41}, "Be": {"Vzz_1e21_V_per_m2": -0.06, "asymmetry": 1.0, "isotope": "9Be", "quadrupole_coupling_size_MHz": 0.077, "highest_NQR_line_MHz": 0.044}, "F1": {"Vzz_1e21_V_per_m2": 3.98, "asymmetry": 0.18}, "F2": {"Vzz_1e21_V_per_m2": 4.47, "asymmetry": 0.09}, "F3": {"Vzz_1e21_V_per_m2": 5.27, "asymmetry": 0.43}, "F4": {"Vzz_1e21_V_per_m2": 4.21, "asymmetry": 0.05}}}, "structure": {"cell": {"a": 9.433, "b": 5.433, "c": 7.853, "beta": 113.12}, "sites": [["Tl", "4c", 0.2051, 0, 0.615], ["Sr", "2a", 0, 0.0402, 0], ["Be", "4c", 0.1041, 0.4926, 0.8141], ["F", "4c", 0.0042, 0.2722, 0.2788], ["F", "4c", 0.0124, 0.7351, 0.7695], ["F", "4c", 0.1699, 0.4359, 0.0247], ["F", "4c", 0.2377, 0.4965, 0.7471]], "relaxed_in": "r²SCAN+rVV10", "starting_structure": "a guess, made by putting other elements into another crystal's structure, and relaxing or resizing it with learned potentials"}, "ground_state": {"method": "r²SCAN+rVV10", "program": "dft", "energy_above_hull_meV_per_atom": 0, "magnetic_order": "none"}, "notes_on_the_results": {"notes": ["Where the asymmetry is near 1, Vzz's sign and axis say little."]}, "run_times": {"this_property": ["r²SCAN+rVV10 single point with electric field gradients (13 atoms, 192 k-points): 19 s on 16 vCPUs (Intel Xeon)."]}}